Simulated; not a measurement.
{"formula": "Mg2HgTe3", "space_group": "Cc", "property": "second-order optical susceptibility", "method": {"name": "r²SCAN perturbation theory to third order, for the electrons at low frequency with the ions held, on the structure from r²SCAN+rVV10", "program": "The DFT code, with our own scripts for the figures over directions", "known_error": "In our tests on 17 crystals with gaps over 1.5 eV in r²SCAN, a main entry was typically 15% from the one measured with infrared light and at worst 3 times it, in NaNO₂, and small entries were far rougher."}, "notes": ["The response has local fields but no excitons, and keeps r²SCAN's own gap, which is about 1.7 eV on its k-mesh, though a mesh can miss the band edges.", "d is half of χ⁽²⁾, in Voigt's notation with x along a, y along b and z normal to both. Symmetry, and Kleinman's at low frequency, gives the entries that aren't listed, and all change sign in the inverted crystal.", "A powder's d is Kurtz and Perry's root mean square over orientations, which ignores phase matching. The largest d is a size, without its sign.", "The tests that give the known error had no compound of Hg.", "The values leave out spin–orbit coupling.", "The remaining notes are on the crystal's structure and ground state.", "The gap in r²SCAN+rVV10 is typically 20 to 30% too narrow, by our tests.", "With spin–orbit coupling a gap in r²SCAN+rVV10 is usually too narrow, so it needn't be nearer the real one than the gap without."], "structure": {"cell": {"a": 7.917, "b": 13.709, "c": 7.936, "beta": 109.59}, "sites": [["Mg", "4a", 0, 0.0827, 0], ["Mg", "4a", 0.0044, 0.2496, 0.5006], ["Hg", "4a", 0.0025, 0.4159, 0.9991], ["Te", "4a", 0.3739, 0.0854, 0.1207], ["Te", "4a", 0.3771, 0.253, 0.6286], ["Te", "4a", 0.3832, 0.4161, 0.128]], "relaxed_in": "r²SCAN+rVV10", "starting_structure": "a calculated one from the Alexandria database"}, "values": {"powder_d_pm_per_V": 42.3, "largest_d_with_pump_and_harmonic_polarised_alike_pm_per_V": 65.3, "light_polarised_for_that_d": "at θ = 1° from z and φ = 180° from x", "d_pm_per_V": {"d33": -65.3, "d12": -39.4, "d11": 38.1, "d32": 28.3, "d31": 26.9, "d13": 1.2}, "refractive_indices_for_light_polarised": {"along b": 2.55, "at θ = 87° from z and φ = 0° from x": 2.558, "at θ = 3° from z and φ = 180° from x": 2.593}, "miller_ratio_pm_per_V": 0.242}, "ground_state": {"method": "r²SCAN+rVV10", "program": "dft", "energy_above_hull_meV_per_atom": 12, "magnetic_order": "none"}, "notes_on_the_results": {"notes": ["Miller's ratio is the powder's d over the cube of the mean linear susceptibility. The run bounds its own numerical error at 0.04 pm/V in an entry of d."]}, "run_times": {"this_property": ["r²SCAN DFPT Raman tensors and χ⁽²⁾ with their ground state (12 atoms, 3×3×3 k-mesh, 6×6×6 k-mesh for the density and further k-points of its own for the field's response): 36 min on 16 vCPUs (Intel Xeon)."]}}